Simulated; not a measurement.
{"formula": "TlHgV2Br8", "space_group": "P1", "property": "magnetic ground state among collinear orders", "method": {"name": "r²SCAN+U+rVV10 (U = 1 eV on V)", "program": "dft", "known_error": "On oxides and halides with a U in our tests, it told rightly whether a magnet has a net moment or is an antiferromagnet in 158 of 184, missed measured ordered moments by 0.3 μB on average, and gave an order to 10 of 11 that really have none. Its competing phases and elements may have used any of our builds. Put on one zero, their energies agreed within 0.13 meV per atom in nine of ten, but about one magnetic run in fifty ended in another state."}, "notes": ["The moments are spins alone, and a site's is that within a sphere whose radius is about 0.4 of its atom's shortest bond.", "A label such as V2 counts that element's sites, in the structure's order.", "The values with spin–orbit coupling rest on a further run, with no atom moved and the spins started along c. All the others leave it out.", "In our tests on five chlorides and bromides, the gap in r²SCAN with a U was up to 1.5 eV too narrow.", "With a U, an order of the d orbitals can distort a crystal far more than it really does."], "caution": "Some of these results are doubtful; see the notes after them.", "values": {"magnetic_order": "ferromagnetic", "kind_of_order_is_decided_in_this_method": false, "net_moment_μB_per_formula_unit": 3.0, "magnetisation_T": 0.089, "site_moments_μB": {"Hg": -0.32, "V2": 1.71, "V1": 1.72, "Br1": -0.07, "Br4": -0.06, "Br8": -0.08, "Br7": -0.07, "Br5": -0.04}, "with_spin_orbit": {"sizes_of_spin_moments_μB": {"Hg": 0.32, "V": 1.72}, "net_spin_moment_μB_per_formula_unit": 3.01}, "without_it_on_the_same_k_points": {"sizes_of_spin_moments_μB": {"Hg": 0.32, "V": 1.72}, "net_spin_moment_μB_per_formula_unit": 3.0}, "list_of_orders": [{"order": "spins opposed in none of the V1–V2 pairs at 5.48 Å, all at 5.86 Å, none at 6.08 Å and none at 6.58 Å", "energy_meV_per_magnetic_atom": -0.2}, {"order": "parallel spins", "energy_meV_per_magnetic_atom": 0}, {"order": "spins opposed in all of the V1–V2 pairs at 5.48 Å, all at 5.86 Å, none at 6.08 Å and all at 6.58 Å", "energy_meV_per_magnetic_atom": 12.5}, {"order": "spins opposed in none of the V1–V2 pairs at 5.48 Å, all at 5.86 Å, all at 6.08 Å and all at 6.58 Å", "energy_meV_per_magnetic_atom": 13.1}]}, "structure": {"cell": {"a": 6.681, "b": 6.882, "c": 9.838, "alpha": 83.72, "beta": 73.25, "gamma": 65.37}, "sites": [["Tl", "1a", 0, 0, 0], ["Hg", "1a", 0.558, 0.4971, 0.5041], ["V", "1a", 0.428, 0.0822, 0.3365], ["V", "1a", 0.8702, 0.5954, 0.801], ["Br", "1a", 0.0359, 0.745, 0.5949], ["Br", "1a", 0.0797, 0.1074, 0.3048], ["Br", "1a", 0.1309, 0.443, 0.9425], ["Br", "1a", 0.4, 0.1216, 0.579], ["Br", "1a", 0.5134, 0.3654, 0.207], ["Br", "1a", 0.556, 0.8852, 0.9372], ["Br", "1a", 0.7488, 0.3327, 0.7581], ["Br", "1a", 0.7573, 0.7551, 0.2728]], "relaxed_in": "r²SCAN+U+rVV10 (U = 1 eV on V)", "starting_structure": "a calculated one from the Alexandria database"}, "ground_state": {"method": "r²SCAN+U+rVV10", "program": "dft", "energy_above_hull_meV_per_atom": 181}, "notes_on_the_results": {"notes": ["By their coarse meshes of k-points, the list's energies can be several meV off.", "The crystal's relaxation moved far from the starting structure.", "The crystal's relaxation began in space group R-3 with 12 atoms in the primitive cell, and didn't keep that symmetry.", "The crystal's strongest bonds, judged by their lengths, formed layers before its relaxation, and now form a three-dimensional network.", "The magnetic order is undecided, since the lowest states are too close to rank with confidence. One of them has opposed spins and no net moment, and the values are for another. The opposed moments on Hg are too small to count in the order's name, and over 0.5 μB they would make it ferrimagnetic.", "No state is clearly lower than this one, of those found from 23 collinear starts. The list's distances and energies, per V, are from rougher runs with fewer k-points, on the structure relaxed from parallel spins. With the full k-points, and relaxed only where that promised a gain, the best other state lies 0.2 meV per V lower. That is so slight that parallel spins are shown by convention. The gap depends on the order: in r²SCAN+U+rVV10 and on the same k-points, another state, with opposed spins and no net moment, has a gap that is 0.12 eV wider. The list leaves out further states, from +13.6 up.", "The electrons with a U may settle in several states, and this is the lowest that a search found in this cell. The orbitals with a U have less symmetry than the starting structure, and the atoms were free to follow."]}}